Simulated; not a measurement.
{"formula": "Ca3Ag2In4", "space_group": "C2/m", "property": "optical response and colour of a metal", "method": {"name": "r²SCAN", "program": "dft", "known_error": "In our tests on 21 metals, its reflectance near 633 nm missed the measured one by 4 percentage points in the median, but by 19 to 28 in copper, TiN and AuAl₂, and in an earlier test by 38 in VN."}, "notes": ["The spectrum is that of independent particles, without local fields or spin–orbit coupling. The free electrons' damping isn't calculated, but taken as 0.1 eV. The transitions between bands are smeared by 0.1 eV, and their lifetimes, which would smooth peaks and dips, are left out.", "A reflectance is a flat surface's at normal incidence, and the colour is that of its mirror reflection in daylight. They and ε are means over polarisations. The film is free-standing and has that mean ε, and the sunlight is AM1.5G. The sphere is far smaller than the wavelength, and a value for a range is a mean over photon energy.", "r²SCAN puts the filled d bands of Ag too high, so any transitions from them begin too low, in a true metal by some tenths of an eV.", "The lowest plasmon is taken as the first energy at which ε₁ rises through zero with an ε₂ under 2, or under 5 if that zero is sharp. The strongest peak of energy loss can lie far higher. Over 8 eV ε₁ often grazes zero, so the plasmon can be many eV wide, and another zero could have counted. Its energy hasn't been tested against measurement."], "values": {"unscreened_plasma_energy_of_free_electrons_eV": 3.74, "least_unscreened_plasma_energy_over_polarisations_eV": 2.98, "polarisation_of_plasmon_and_onset": "in the direction in which the crystal conducts best", "lowest_plasmon_eV": 11.13, "interband_onset_eV": null, "reflectance_percent": {"450 nm": 54, "550 nm": 66, "633 nm": 68, "650 nm": 68}, "permittivity_at_633_nm": {"ε1": -12, "ε2": 25}, "interband_ε2": {"0.5 eV": 43, "0.75 eV": 26, "1 eV": 18, "1.25 eV": 27, "1.5 eV": 31, "2 eV": 22, "3 eV": 8.9, "5 eV": 4.4}, "plasmonic_quality_−ε1/ε2_at_633_nm": 0.49, "colour_CIELAB": {"L*": 85, "a*": -1, "b*": 10, "C*": 10}, "sunlight_absorbed_by_an_opaque_piece_percent": 39, "daylight_through_a_10_nm_film_percent": 26, "width_of_hyperbolic_range_eV": 0.06, "absorption_of_a_small_sphere_in_water_um2_per_um3": {"400 to 700 nm": 22, "700 to 1350 nm": 4.7}, "mean_interband_ε2_from_800_to_2500_nm": 27}, "structure": {"cell": {"a": 11.287, "b": 4.837, "c": 9.3, "beta": 115.08}, "sites": [["Ca", "2a", 0, 0, 0], ["Ca", "4i", 0.3199, 0, 0.3569], ["Ag", "4i", 0.409, 0, 0.738], ["In", "4i", 0.0228, 0, 0.3591], ["In", "4i", 0.2619, 0, 0.9189]], "relaxed_in": "r²SCAN", "starting_structure": "a calculated one from the Alexandria database"}, "ground_state": {"method": "r²SCAN", "program": "dft", "energy_above_hull_meV_per_atom": 2, "magnetic_order": "none"}, "notes_on_the_results": {"notes": ["The free electrons' plasma energy is 3.74 eV (4.1 along b, 4.0 nearly perpendicular to the ab plane and 3.0 at 4° from a). The plasmon is given for light polarised in the direction in which the crystal conducts best. That polarisation's ε₁ first rises through zero at 1.09 eV, but with an ε₂ of 17 that is too damped to count as a plasmon. The lowest zero that is sharp, or has little loss, is the plasmon at 11.13 eV.", "Up to 8 eV, the mean ε₂ of the transitions between bands has a local peak of 33 at 1.7 eV. For light polarised in the direction in which the crystal conducts best, the ε₂ of the transitions between bands is already over 1 at 0.3 eV, the lowest energy that is looked at, so no onset is given. A clear window, in which it stays under 1 just above the plasmon, is looked for only where the plasmon lies under 5 eV.", "At 633 nm, depending on the polarisation, the reflectance runs from 66 to 72%, a contrast of 7 points by the unrounded values.", "The absorption of a small sphere of it in water has no strong, clear peak between 0.5 and 5 eV, but rises to 113 μm² per μm³ by 5 eV. The sphere's plasmon needs ε₁ near −3.5 and a small ε₂.", "From 0.93 eV to 0.99 eV the crystal is hyperbolic: ε₁ is negative for one polarisation and positive for another, and in both larger in size than ε₂. The loss matters least at 0.96 eV, where ε is −19 + 18i along c and 24 + 23i perpendicular to the bc plane. Its lower end is set by the positive ε₁, and just beyond it ε is 22 + 22i perpendicular to the bc plane. Its upper end is set by the negative ε₁, and just beyond it ε is −15 + 16i along c."]}, "run_times": {"this_property": ["r²SCAN single point with independent-particle optics (9 atoms, 280 k-points, 140-point k-mesh for the optics, 140 bands, k·p interpolation between the k-points): 2.8 min on 4 vCPUs (AMD EPYC)."]}}